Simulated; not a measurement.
{"formula": "YNi2B2C", "space_group": "I4/mmm", "property": "relaxed structure and ground state", "method": {"name": "vdW-DF3-opt2", "program": "VASP 6.6.1", "in_general": "The crystal is relaxed with density functional theory in VASP, a plane-wave PAW code, using vdW-DF3-opt2, a nonlocal van der Waals functional, with spin. DFT starts from a learned potential's guess (PET-MAD or PET-OMat) where that lies near the starting structure, and from the starting structure too where the guess goes far. A few collinear magnetic orders are tried wherever a moment survives, and the relaxation keeps the starting symmetry unless such an order lowers it. All this is at 0 K, for perfectly ordered crystals, without zero-point energy, spin–orbit coupling or a Hubbard U. VASP gives the energies, forces and stresses, and our own optimiser moves the atoms and the cell, with the stress corrected for the finite cutoff."}, "values": {"volume_Å3_per_atom": 10.73, "density_g_per_cm3": 6.19, "formation_energy_eV_per_atom": -0.564, "band_gap_eV": 0.0, "magnetic_order": "none"}, "structure": {"cell": {"a": 3.527, "c": 10.35}, "sites": [["Y", "2a", 0, 0, 0], ["Ni", "4d", 0, 0.5, 0.25], ["B", "4e", 0, 0, 0.3559], ["C", "2b", 0, 0, 0.5]], "relaxed_in": "vdW-DF3-opt2", "starting_structure": "a calculated one from the Materials Project", "before_relaxation": {"space_group": "I4/mmm", "cell": {"a": 3.549, "c": 10.373}, "sites": [["Y", "2a", 0, 0, 0], ["Ni", "4d", 0, 0.5, 0.25], ["B", "4e", 0, 0, 0.3561], ["C", "2b", 0, 0, 0.5]]}}, "notes_on_the_results": {"notes": ["Relaxed YNi₂B₂C: space group I4/mmm, 6 atoms in the primitive cell, 10.73 Å³ per atom, 6.19 g/cm³", "Neighbours: Y has 4 C at 2.49 Å, 8 B at 2.91 Å, 8 Ni at 3.13 Å and 4 Y at 3.53 Å. Ni has 4 B at 2.08 Å, 4 Ni at 2.49 Å and 4 Y at 3.13 Å [NiB₄ tetrahedron, angles 106 to 116°]. B has 1 C at 1.49 Å and 4 Ni at 2.08 Å. C has 2 B at 1.49 Å (180° apart) and 4 Y at 2.49 Å.", "Formation energy: −0.564 eV per atom, from hcp Y (space group P6_3/mmc), ferromagnetic fcc Ni (space group Fm-3m), α-rhombohedral B (space group R-3m) and graphite (space group P6_3/mmc).", "Magnetism: no moments. No lower state came from starting with parallel or opposed spins.", "Band gap (vdW-DF3-opt2): none, so it is a metal. The density of states at the Fermi level, averaged over about 0.1 eV, is 0.56 per eV per atom."]}, "run_times": {"this_calculation": ["VASP, vdW-DF3-opt2 single point, 12 runs: from 20 s (6 atoms, 392 k-points, light settings) to 3.3 min (12 atoms, 196 k-points, spin-polarised, light settings) on 16 vCPUs, summing to 16 min.", "The learned potential PET-OMat, finite-difference Hessian to precondition DFT's relaxation (6 atoms): 9 s on 4 vCPUs (AMD EPYC).", "VASP, vdW-DF3-opt2 relaxation (6 atoms, 288 k-points, 3 steps): 2.0 min on 16 vCPUs (Intel Xeon).", "VASP, vdW-DF3-opt2 single point with band energies (6 atoms, 800 k-points, bands at 172 k-points): 53 s on 16 vCPUs (AMD EPYC).", "Together these used 5.0 vCPU-hours."]}}